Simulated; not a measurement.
{"formula": "BiGaF6", "space_group": "R-3", "property": "effective masses", "method": {"name": "r²SCAN without spin–orbit coupling or phonons, as the bare bands' conductivity masses, averaged over each edge's carriers at 300 K", "program": "The DFT code and BoltzTraP2 26.3.1", "known_error": "Without spin–orbit coupling, masses in compounds of Tl, Pb, Bi, Po or At can be far off, and in our tests on two lead chalcogenides were about four times the measured ones or more."}, "notes": ["A carrier's mass is the harmonic mean over directions.", "The distance to the next band is the least at one k-point, among the states within 0.1 eV of the edge.", "Spin–orbit coupling on its heavy atoms can change the masses markedly.", "Coordinates of k are in the reciprocal axes of the conventional cell.", "The remaining notes are on the crystal's structure and ground state.", "Without spin–orbit coupling, the gap in r²SCAN of a compound of Pb, Bi or Po can be far wider than the real one, as it is in PbTe and Bi₂Te₃.", "With spin–orbit coupling a gap in r²SCAN is usually too narrow, so it needn't be nearer the real one than the gap without."], "structure": {"cell": {"a": 5.265, "c": 14.529}, "sites": [["Bi", "3a", 0, 0, 0], ["Ga", "3b", 0, 0, 0.5], ["F", "18f", 0.0048, 0.2946, 0.5758]], "relaxed_in": "r²SCAN", "starting_structure": "a calculated one from the Alexandria database"}, "values": {"electron_mass_mₑ": 0.79, "electron_masses_by_direction_mₑ": {"in the ab plane": 0.77, "along c": 0.85}, "electron_density_of_states_mass_mₑ": 0.81, "effective_density_of_conduction_states_at_300_K_per_cm3": 1.8e+19, "conduction_bottom_at": "zone-boundary point k = (0, 0, 1.5)", "distance_to_the_next_conduction_band_eV": 1.63, "hole_mass_mₑ": 2.8, "hole_masses_by_direction_mₑ": {"in the ab plane": 3.6, "along c": 2.0}, "hole_density_of_states_mass_mₑ": 7.3, "effective_density_of_valence_states_at_300_K_per_cm3": 5e+20, "valence_top_at": "zone-boundary point k = (0, 0.5, 1)", "distance_to_the_next_valence_band_eV": 1.37}, "ground_state": {"method": "r²SCAN", "program": "dft", "energy_above_hull_meV_per_atom": 40, "magnetic_order": "none"}, "run_times": {"this_property": ["r²SCAN single point with band energies (8 atoms, 98 k-points, bands at 78 k-points): 10 s on 4 vCPUs (AMD EPYC).", "r²SCAN single point with band energies, 4 runs (8 atoms, 98 k-points): from 5 s to 7 s (both of those: bands at 320 k-points) on 16 vCPUs (AMD EPYC), summing to 25 s.", "BoltzTraP2, band interpolation and Boltzmann transport (8 atoms, 2 bands, 602 irreducible k-points): 8 s on 4 vCPUs (AMD EPYC).", "Together these used 7.9 vCPU-minutes."]}}